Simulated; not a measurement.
{"formula": "Mn2P2O7", "space_group": "C2/m", "property": "relaxed structure and ground state", "method": {"name": "revPBE+D3", "program": "dft", "in_general": "The crystal is relaxed with density functional theory in a plane-wave PAW code, using revPBE+D3, with spin. That is revPBE, a GGA functional, with the D3(BJ) correction for dispersion forces. DFT starts from a learned potential's guess (PET-MAD or PET-OMat) where that lies near the starting structure, and from the starting structure too where the guess goes far. A few collinear magnetic orders are tried wherever a moment survives, and the relaxation keeps the starting symmetry unless such an order lowers it. All this is at 0 K, for perfectly ordered crystals, without zero-point energy, spin–orbit coupling or a Hubbard U."}, "caution": "Some of these results are doubtful; see the notes after them.", "values": {"volume_Å3_per_atom": 11.54, "density_g_per_cm3": 3.71, "formation_energy_eV_per_atom": -1.971, "band_gap_eV": 2.67, "least_direct_gap_eV": 2.67, "magnetic_order": "antiferromagnetic", "net_spin_moment_μB_per_formula_unit": 0.0, "largest_atomic_spin_moment_μB": 4.14}, "structure": {"cell": {"a": 6.682, "b": 8.571, "c": 4.545, "beta": 102.81}, "sites": [["Mn", "4g", 0, 0.3074, 0], ["P", "4i", 0.2171, 0, 0.4086], ["O", "2c", 0, 0, 0.5], ["O", "4i", 0.3748, 0, 0.7107], ["O", "8j", 0.2261, 0.1492, 0.2243]], "relaxed_in": "revPBE+D3", "starting_structure": "a calculated one from the Materials Project", "before_relaxation": {"space_group": "C2/m", "cell": {"a": 6.617, "b": 8.546, "c": 4.537, "beta": 102.53}, "sites": [["Mn", "4g", 0, 0.3089, 0], ["P", "4i", 0.2167, 0, 0.4089], ["O", "2c", 0, 0, 0.5], ["O", "4i", 0.3733, 0, 0.7079], ["O", "8j", 0.2259, 0.1477, 0.2252]]}}, "notes_on_the_results": {"notes": ["Relaxed Mn₂P₂O₇: space group C2/m, 11 atoms in the primitive cell, 11.54 Å³ per atom, 3.71 g/cm³", "Neighbours: Mn has 6 O (2 at 2.12, 2 at 2.16 and 2 at 2.31 Å). P has 4 O (1 at 1.53, 2 at 1.54 and 1 at 1.60 Å). O1 has 2 P at 1.60 Å (180° apart). O2 has 1 P at 1.53 Å and 2 Mn at 2.16 Å. O3 has 1 P at 1.54 Å and 2 Mn at 2.12 and 2.31 Å. The shortest Mn–Mn distance is 3.30 Å.", "Formation energy: −1.971 eV per atom, from antiferromagnetic γ-Mn (space group I4/mmm, not its usual form), black P (space group Cmce; measured enthalpies start from red P or else from white P, which lies higher) and O₂ molecules.", "D3's coefficients for Mn aren't steady in this crystal. As its lengths go from 85% to 102%, their change moves D3's energy by 135 meV per atom, by the program s-dftd3. In our tests of HSE06+D3, crystals in which it moved by over 8 meV per atom typically came out 2% larger in volume than in r²SCAN+rVV10, and others 3% smaller. So this cell and its energy may be false.", "Magnetism: antiferromagnetic, with no net moment. Spins are opposed in all of the Mn–Mn pairs at 3.30 Å and in all at 3.48 Å. The moments within atomic spheres, whose radii are about 0.4 of each atom's shortest bond and so grow with it, are Mn ±4.14 μB.", "This is the lowest state found from 12 collinear starts. On the structure relaxed from parallel spins, rougher runs with fewer k-points give the states these energies in meV per Mn, by the share of Mn–Mn pairs that are opposed: this order (all at 3.32 Å, all at 3.48 Å and all at 4.54 Å), −13.5; all at 3.32 Å, all at 3.48 Å and none at 4.54 Å, −11.0; all at 3.32 Å, none at 3.48 Å and none at 4.54 Å, −10.9; all at 3.32 Å, half at 3.48 Å and none at 4.54 Å, −8.4; parallel, 0. With each relaxed and with the full k-points, this state lies 13.8 meV per Mn below parallel spins. In the rougher runs, another order has nearly this one's energy, and a gap in revPBE+D3 that is about 0.3 eV narrower. The list leaves out further states, from −8.4 up.", "Band gap (revPBE+D3): 2.67 eV, direct. That is in the zone of the magnetic cell, which is twice as large as the crystal's primitive cell and folds its bands."], "on_the_method": {"caveats": ["D3's coefficients for Mn aren't steady in this crystal. As its lengths go from 85% to 102%, their change moves D3's energy by 135 meV per atom, by the program s-dftd3. In our tests of HSE06+D3, crystals in which it moved by over 8 meV per atom typically came out 2% larger in volume than in r²SCAN+rVV10, and others 3% smaller. So this cell and its energy may be false.", "D3's coefficients change steeply with this crystal's size, which may have given it a false cell, energy, modulus or magnetic order."]}}, "run_times": {"this_calculation": ["revPBE+D3 single point, 16 runs (spin-polarised): from 4 s (11 atoms, 64 k-points, light settings) to 11 s (11 atoms, 360 k-points) on 4 vCPUs, summing to 1.9 min.", "revPBE+D3 single point (22 atoms, 180 k-points, spin-polarised): 15 s on 16 vCPUs (AMD EPYC).", "revPBE+D3 relaxation (11 atoms, 80 k-points, spin-polarised, 6 steps): 14 s on 4 vCPUs (Intel Xeon).", "revPBE+D3 relaxation (22 atoms, 180 k-points, spin-polarised, 5 steps): 21 s on 16 vCPUs (Intel Xeon).", "revPBE+D3 single point with band energies, 2 runs (22 atoms, 180 k-points, spin-polarised): 7 s (bands at 5 k-points) and 21 s (bands at 75 k-points) on 16 vCPUs.", "s-dftd3, D3 dispersion energies at several volumes (11 atoms): 1 s on 4 vCPUs (AMD EPYC).", "Together these used 26 vCPU-minutes."]}}